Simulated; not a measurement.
{"formula": "CoPt3", "space_group": "Pm-3m", "property": "the elastic constants, and the bulk, shear and Young's moduli", "method": {"name": "small strains, starting from the crystal as relaxed in MS2", "program": "VASP 6.6.1", "run_in": "MS2", "as_run": ["VASP strained the relaxed crystal, in MS2."], "in_general": "The cell is strained slightly along each independent direction, its atoms are relaxed, and the elastic constants are read from the stresses, in the ground state's own method and magnetic order. The moduli are Hill's means for a dense polycrystal at 0 K. They say how a perfect crystal gives at first, and nothing of when it yields or breaks. Our DFT code, VASP or ABINIT gives the forces and stresses, and our own scripts fit the constants to them. Outside our DFT code they also relax the atoms, and they correct VASP's stress for its cutoff.", "caveats": ["In our tests on magnetic metals, MS2's runs in VASP on one structure settled in states up to 0.17 eV per atom apart."]}, "notes": ["VASP strained the relaxed crystal, in MS2."], "values": {"bulk_modulus_in_GPa": 262, "shear_modulus_in_GPa": 108, "Young's_modulus_in_GPa": 286}, "structure": {"cell": {"a": 3.843}, "sites": [["Co", "1a", 0, 0, 0], ["Pt", "3c", 0, 0.5, 0.5]], "relaxed_in": "MS2", "starting_structure": "a measured one from the Crystallography Open Database"}, "notes_on_the_results": {"notes": ["Elastic constants in GPa (atoms relaxed under strains of about 2%, averaged over magnetic domains): C₁₁ = 368, C₁₂ = 209, C₄₄ = 134.", "A polycrystal, by Hill's mean: bulk modulus 262 GPa, shear modulus 108 GPa, Young's modulus 286 GPa, Poisson's ratio 0.32."]}, "run_times": {"this_calculation": ["The learned potential PET-OMat, finite-difference Hessian to precondition DFT's relaxation, 5 runs (8 atoms): 1 s each on 4 vCPUs (AMD EPYC), summing to 5 s.", "VASP, MS2 relaxation in a fixed cell for the elastic constants, 5 runs (8 atoms, 2,916 k-points, spin-polarised, 1 step): 26 min to 2.4 h each on 32 vCPUs, summing to 6.3 h.", "Together these used 201 vCPU-hours."]}}